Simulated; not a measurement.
{"formula": "BaPd2O4", "space_group": "I4_1/a", "property": "magnetic ground state among collinear orders", "method": {"name": "r²SCAN", "program": "dft", "known_error": "On oxides and halides that come out as metals without a U in our tests, it told rightly whether a magnet has a net moment or is an antiferromagnet in 25 of 44, and gave moments to 32 of 38 that have no magnetic order. Its competing phases and elements may have used one too. Put on one zero, their energies agreed within 0.13 meV per atom in nine of ten, but about one magnetic run in fifty ended in another state."}, "notes": ["The moments are spins alone, and a site's is that within a sphere whose radius is about 0.4 of its atom's shortest bond.", "Without a U, r²SCAN can turn an insulating oxide or halide with moments into a metal.", "r²SCAN can give a metal moments that are too large, or that the real one lacks, and can choose the wrong order."], "caution": "Some of these results are doubtful; see the notes after them.", "structure": {"origin_choice": 2, "cell": {"a": 6.293, "c": 10.314}, "sites": [["Ba", "4a", 0, 0.25, 0.125], ["Pd", "8d", 0, 0, 0.5], ["O", "16f", 0.148, 0.0128, 0.3313]], "relaxed_in": "r²SCAN", "starting_structure": "a calculated one from the Materials Project"}, "values": {"magnetic_order": "ferromagnetic", "kind_of_order_is_decided_in_this_method": true, "net_moment_μB_per_formula_unit": 1.99, "magnetisation_T": 0.23, "site_moments_μB": {"Pd": 0.44, "O": 0.22}, "spin_polarisation_at_fermi_level_percent": -91, "list_of_orders": [{"order": "parallel spins", "energy_meV_per_magnetic_atom": 0}, {"order": "spins opposed in 1/4 of the Pd–Pd pairs at 3.15 Å, 1/4 at 3.41 Å and half at 6.04 Å (0.3 μB on Pd)", "energy_meV_per_magnetic_atom": 12.8}, {"order": "spins opposed in none of the Pd–Pd pairs at 3.15 Å, half at 3.41 Å and all at 6.04 Å (0.3 μB on Pd)", "energy_meV_per_magnetic_atom": 13.2}, {"order": "spins opposed in all of the Pd–Pd pairs at 3.15 Å, half at 3.41 Å and none at 6.04 Å (0.3 μB on Pd)", "energy_meV_per_magnetic_atom": 18.5}]}, "ground_state": {"method": "r²SCAN", "program": "dft", "energy_above_hull_meV_per_atom": 76}, "notes_on_the_results": {"notes": ["By their coarse meshes of k-points, the list's energies can be several meV off.", "The polarisation is averaged over about 0.1 eV, and is negative since it favours the minority spin.", "This is the lowest state found from nine collinear starts. The list's distances and energies, per Pd, are from rougher runs with fewer k-points, on the structure relaxed from parallel spins. With the two compared states relaxed and with the full k-points, the best other state lies 7.8 meV per Pd higher. The list leaves out further states, from +20 up.", "The best other state, which lay at +12.8 meV per Pd in the rougher runs, has relaxed into a structure that differs from the ground state's by a strain of up to 2.7% and shifts of up to 0.04 Å. A start with parallel spins that is relaxed from there reaches no clearly lower form.", "The majority spin has a gap of 1.93 eV, with the Fermi level within 0.05 eV of its lower edge."]}}